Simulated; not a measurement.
{"property": "adsorption energy", "adsorbate": "F2", "adsorbate_name": "fluorine", "adsorbate_formula": "F2", "surface": "a free monolayer of MoS₂", "series": ["Adsorption of the halogens on a free monolayer of MoS₂, changing the halogen", "Adsorption of fluorinating gases on a free monolayer of MoS₂, changing the gas", "Adsorption of F2 on layered materials, changing the material"], "definition": "The energy of the slab with one adsorbate, less those of the relaxed clean slab and the free adsorbate, so that a negative one means binding. It has no zero-point, thermal or spin–orbit term.", "method": "Plane-wave PAW DFT, with a dipole correction and Gaussian smearing of 0.01 eV, extrapolated to none. r²SCAN+rVV10 relaxed the slabs at a cutoff of 570 eV with a shifted 2×2 mesh. rev-vdW-DF2, RPBE-D3, HSE06-D3 and ωB97M-V are self-consistent single points on those structures, at 510 eV (570 for ωB97M-V). D3 is the dftd3 library's, with zero damping for RPBE and Becke–Johnson damping for HSE06. The free adsorbate is in a box, at Γ. The DFT code's cutoffs are the middle of a smooth edge, and its single points have its search for lower electronic states. The slab's runs have no spin, and that with the adsorbate was tested for a magnetic state.", "slab": "The sheet has the bulk crystal's lattice, and one atom is held so that it can't drift. Its cell has 32 S and 16 Mo, and one adsorbate on one side, which is 0.72 per nm².", "search": "The learned potential PET-MAD with D3 proposed poses from 80 starts and 24 further moves, and a second search proposed other sites for a product. DFT took a few steps in 13 trials, and went on to relax 10. The search was for the whole molecule, and didn't look for its reactions, whose products may lie much lower. Whichever whole structure was lowest was relaxed further, with a tolerance of 0.005 eV/Å, and 1 that then reacted was dropped, with any similar ones. Starts were put in contact, so a barrier may lie between the gas and a structure here.", "known_errors": "Against 9 measured energies of hydrocarbons, N₂ and CO on graphite or graphene, r²SCAN+rVV10 passed our check. It missed them by 0.01 eV on average (3% of their mean), and changes between like cases by 0.02 eV (7%). The other methods' errors in the energies were 6% in rev-vdW-DF2 and 6% in RPBE-D3. None of those adsorbates split or took the slab's atoms, so this case counts as unchecked. In 76 adsorptions of molecules on silicon and, less often, its oxide and nitride, mostly weak ones, the mean differences from our values corrected to CCSD(T) were 8% (0.05 eV) for r²SCAN+rVV10, 10% for rev-vdW-DF2, 12% for ωB97M-V, 15% for RPBE-D3 and 17% for HSE06-D3. In 70 random cases, two searches that were at least as thorough as this one differed by over 0.05 eV in five (by up to 1.2 eV, or about 50%), and in a sixth only one of them found a minimum with the molecule whole. So a lower structure is missed in a few per cent or more. In 25 cases, 1.3 to 2 times the area moved the energy by 0.02 eV on average (1%), and 0.19 at most. In 27 cases on nine crystalline faces, a slab half as thick again moved it by 0.01 eV on average (1%) and 0.08 at most, but on rutile TiO₂(110) the thickness moved it by up to 0.3 eV (12%).", "outcome": "Each start reacted when DFT relaxed it, or ended in or near a structure that reacted when it was relaxed further, so there is no value for the whole adsorbate. The rest is for the lowest product of those starts or of the same at other sites, which needn't be the lowest that there is.", "energy_of_that_product_eV": {"r²SCAN+rVV10": -1.92, "rev-vdW-DF2": -1.8, "RPBE-D3": -1.48, "HSE06-D3": -1.69, "ωB97M-V": -1.62}, "agreement": "The 5 functionals agree on the sign. They span 0.44 eV, or 23% of r²SCAN+rVV10's value.", "in_r²SCAN+rVV10": {"geometry": {"about": "A bond here is a distance within 0.4 Å of the sum of two covalent radii, or 0.3 Å with H.", "binding": "It is split into 2 × F (bonded to the surface's S). Within the adsorbate 1 F–F bond opened.", "bonds_to_the_surface": {"adsorbate F to surface S (which had bonds to 3 Mo)": {"ang": [1.67, 1.73], "bond_index_ICOBI": [0.54, 0.47]}}, "height_of_its_lowest_F_over_the_outermost_S_ang": 1.35, "largest_move_in_the_slab_but_for_H_ang": {"S": 0.09}, "shortest_distance_to_its_periodic_images_ang": 10.9}, "rVV10's_term_within_the_whole_eV": -0.16, "bader_charges_e": {"net_on_the_adsorbate's_atoms": -1.24, "at_its_closest_bonds_before_and_after": {"adsorbate F": [0.0, -0.63], "surface S (which had bonds to 3 Mo)": [-0.66, 0.49]}}, "dipole_of_the_free_adsorbate_debye": 0.0, "shift_of_the_vacuum_level_on_adsorption_eV": 0.22, "structure": {"about": "In Å, from the slab's nearest atom, with z along the outward normal.", "cell_ang": [[12.693, 0.0, 0.0], [-6.346, 10.992, 0.0], [0.0, 0.0, 20.0]], "adsorbate": ["F 0.86 0.49 1.34", "F -0.99 -0.57 1.29"], "nearest_atoms_of_the_slab": ["S 0.00 0.00 0.00", "S -1.60 -2.80 -0.06", "S -3.23 0.01 -0.06", "S 1.64 2.79 -0.08", "S 3.23 0.02 -0.07", "Mo 1.64 0.94 -1.61", "Mo 0.01 -1.85 -1.55", "Mo -1.59 0.93 -1.55", "S -1.57 2.79 -0.03", "S 1.63 -2.75 -0.03", "Mo -3.16 -1.82 -1.61"]}}, "orbital_levels_from_the_vacuum_eV": {"about": "A thin slab's edges differ from a thick crystal's, and may be those of either face. An empty level within 1.2 eV of the vacuum is left out.", "r²SCAN+rVV10": {"clean_slab_over_the_whole_zone": {"highest_filled": -6.16, "lowest_empty": -4.4}, "free_adsorbate": {"highest_filled": -9.88, "lowest_empty": -5.14}, "clean_slab_on_the_mesh": {"highest_filled": -6.19, "lowest_empty": -4.34}, "with_the_adsorbate_on_the_mesh": {"highest_filled": -6.42, "lowest_empty": -4.72, "shares_of_those_on_the_adsorbate": [0.02, 0.12]}}, "HSE06": {"clean_slab_over_the_whole_zone": {"highest_filled": -6.38, "lowest_empty": -4.23}, "free_adsorbate": {"highest_filled": -11.32, "lowest_empty": -4.13}, "clean_slab_on_the_mesh": {"highest_filled": -6.44, "lowest_empty": -4.16}, "with_the_adsorbate_on_the_mesh": {"highest_filled": -6.64, "lowest_empty": -4.48, "shares_of_those_on_the_adsorbate": [0.01, 0.06]}}}, "runs_below": "They are those on the slab with its adsorbate, and any that ran out of memory. The references' had like inputs, and are left out with their warnings. The first steps were stopped after six on purpose, which the DFT code can call a failure.", "run_times": ["search for poses with the learned potential PET-MAD-S 1.6.0 and D3 (50 atoms): 286 s on 16 vCPUs (AMD EPYC).", "r²SCAN+rVV10 first steps from several poses in the DFT code, 4 runs (50 atoms): 170 to 401 s each on 8 vCPUs (AMD EPYC).", "r²SCAN+rVV10 relaxation, 11 runs (50 atoms): 42 to 494 s each on 8 vCPUs (AMD EPYC).", "relaxations with a learned potential, and not DFT (50 atoms): 12 s on one shared H100.", "r²SCAN+rVV10 forces at displaced structures, for vibrations, in the DFT code (50 atoms): 379 s on 8 vCPUs (AMD EPYC).", "r²SCAN+rVV10 single point, 4 runs (50 atoms): 335 to 506 s each on 8 vCPUs (AMD EPYC).", "rev-vdW-DF2 and RPBE single points (50 atoms): 57 s on 8 vCPUs (AMD EPYC).", "HSE06 single point (50 atoms): 20 s on one H200.", "ωB97M-V single point (50 atoms): 37 s on one H200."]}